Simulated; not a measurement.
{"formula": "ErMoO4Cl", "space_group": "C2/m", "property": "a calculation that gave no result", "of": {"calculation": "the study of a defect in DD-RSH-CAM", "settings": {"put": "vacancy", "on": "O"}}, "method": {"name": "the study of a defect in DD-RSH-CAM, for the crystal as relaxed in r²SCAN", "program": "VASP 6.6.1"}, "notes": ["The remaining notes are on the crystal's structure and ground state.", "Er is calculated as trivalent, with its 4f electrons held in the core, so their moment and levels are left out. Its PAW file is pslibrary's, regenerated with an added f projector that was set by agreement with VASP.", "The gap in r²SCAN is usually too narrow, but the 4f levels that are left out, above all Pr's and Tb's, can really lie inside a wide gap, and make the real one narrower still."], "structure": {"cell": {"a": 10.157, "b": 7.162, "c": 6.785, "beta": 107.41}, "sites": [["Er", "4i", 0.2229, 0, 0.1105], ["Mo", "4i", 0.3626, 0, 0.7314], ["O", "4i", 0.2954, 0, 0.4636], ["O", "4i", 0.4569, 0, 0.1989], ["O", "8j", 0.2006, 0.309, 0.1534], ["Cl", "4i", 0.0093, 0, 0.7645]], "relaxed_in": "r²SCAN", "starting_structure": "a calculated one from the Materials Project"}, "ground_state": {"method": "r²SCAN", "program": "our DFT code", "energy_above_hull_meV_per_atom": 0, "magnetic_order_without_4f_moments": "none"}, "notes_on_the_results": {"notes": ["Not enough of the hybrid's runs finished soundly to give an energy."]}, "run_times": {"this_calculation": ["Our DFT code, r²SCAN DFPT permittivity and Born charges with their ground state (14 atoms, 48 k-points): 57 s on 16 vCPUs (AMD EPYC).", "Our DFT code, RPA@r²SCAN dielectric matrix at one q-point with its ground state (14 atoms, 4 k-points, 982 empty bands, 150 eV screening cutoff): 22 s on 16 vCPUs (AMD EPYC).", "Our DFT code, DD-RSH-CAM single point (14 atoms, 48 k-points): 89 s on 16 vCPUs (AMD EPYC).", "Our DFT code, DD-RSH-CAM's screened stand-in single point with band energies (14 atoms, 48 k-points, bands at 5 k-points): 2.8 min on 16 vCPUs (AMD EPYC).", "Our DFT code, r²SCAN single point (14 atoms, 48 k-points): 9 s on 4 vCPUs (AMD EPYC).", "Our DFT code, HSE06 single point with band energies (14 atoms, 48 k-points, bands at 5 k-points): 2.3 min on 16 vCPUs (AMD EPYC).", "Our DFT code, r²SCAN single point with band energies (14 atoms, 84 k-points, bands at 4 k-points): 12 s on 4 vCPUs (AMD EPYC).", "Our DFT code, r²SCAN DFPT Γ-point phonons, permittivity and Born charges with their ground state (14 atoms, 48 k-points): 4.8 min on 16 vCPUs (AMD EPYC).", "pydefect, finite-size charge corrections, 8 runs: 2 to 3 s each on 4 vCPUs, summing to 20 s."]}}